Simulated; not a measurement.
{"formula": "AgCuAl2Te4", "space_group": "I-42m", "property": "point defect", "of": {"defect": "Al vacancy"}, "method": {"name": "r²SCAN+rVV10 supercell at one k-point, searched from several starting structures in PBEsol, corrected for its size, and set against HSE06's band edges", "program": "VASP 6.6.1, with our DFT code for the band edges and the permittivity, and pydefect 0.10.1 for the correction"}, "notes": ["Charges from +1 to −3 were calculated, in a supercell of 48 atoms whose images lie 11.4 Å apart. There, at one mean-value k-point, away from Γ, VASP relaxed 24 defect structures with PBEsol, and then, with r²SCAN+rVV10, the best at each charge that the defect held. A relaxation stops, often at its first step in the second functional, once it is predicted to gain under 4 meV more in the first or 8 meV in the second, and that gain is counted. One that runs out of steps may have up to 50 meV left. The size correction (after Kumagai and Oba) uses a static permittivity of 9.5 to 10.0 by axis.", "The remaining notes are on the crystal's structure and ground state.", "r²SCAN+rVV10 puts Cu's and Ag's filled d levels too high, so such a compound's gap is typically 0.6 to 1.1 eV too narrow, and can close.", "With spin–orbit coupling a gap in r²SCAN+rVV10 is usually too narrow, so it needn't be nearer the real one than the gap without."], "caution": "Some of these results are doubtful; see the notes after them.", "structure": {"cell": {"a": 6.072, "c": 12.382}, "sites": [["Ag", "2a", 0, 0, 0], ["Cu", "2b", 0, 0, 0.5], ["Al", "4d", 0, 0.5, 0.25], ["Te", "8i", 0.2368, 0.2368, 0.3747]], "relaxed_in": "r²SCAN+rVV10", "starting_structure": "a calculated one from the Alexandria database"}, "values": {"host_band_gap_eV": 1.49, "stable_charges": [0, -1, -2, -3], "further_charges_may_be_stable": true, "transition_levels": [{"charges": "0/-1", "above_valence_band_eV": null, "below_conduction_band_eV": null}, {"charges": "-1/-2", "above_valence_band_eV": null, "below_conduction_band_eV": null}, {"charges": "-2/-3", "above_valence_band_eV": 1.18, "below_conduction_band_eV": 0.32}], "formation_energy_with_fermi_level_at_valence_band_top_eV": {"0": null, "-1": null, "-2": 2.35, "-3": 3.52}, "formation_energy_with_fermi_level_in_mid_gap_eV": 0.86, "growth_for_these_energies": {"favours_the_defect": "most", "chemical_potentials_from_elements_at_0_K_eV": {"Al": -1.45}, "in_equilibrium_with": ["the phases into which the crystal would decompose, in its place", "elemental Te", "solid CuAlTe₂ from the Materials Project", "solid CuTe from the Materials Project"]}, "opposite_growth": {"chemical_potentials_from_elements_at_0_K_eV": {"Al": -0.65}, "in_equilibrium_with": ["the phases into which the crystal would decompose, in its place", "solid CuAlTe₂ from the Materials Project", "solid Cu₃Al from the Materials Project", "solid CuAl₅Te₈ (structure by analogy)"], "adds_to_formation_energy_eV": 0.8}, "unpaired_electrons": {"-1": 2, "-2": 1, "-3": 0}}, "ground_state": {"method": "r²SCAN+rVV10", "program": "our DFT code", "energy_above_hull_meV_per_atom": 22, "magnetic_order": "none"}, "notes_on_the_results": {"notes": ["Aligned by the mean electrostatic potential, HSE06's valence-band top lies 0.41 eV below r²SCAN+rVV10's, and its conduction-band bottom 0.06 eV above r²SCAN+rVV10's, whose gap is 1.02 eV with the supercell's settings. These values leave out spin–orbit coupling, which narrows the ground state's gap by 0.17 eV. Unless it is said below, a deep level stays put while those edges move, so its depth changes by that edge's shift.", "The level (0/−1) isn't given: a further hole may well be held like the one before it, but this method can't show how deeply. It isn't known whether the defect can turn positive. It isn't clear whether one of its orbitals shifts with a band edge from r²SCAN to HSE06, which leaves its level (−1/−2) unsettled.", "At a charge of −3, its 4 nearest Te (at first 2.65 Å away) move about 0.15 Å inwards. At a charge of −2, with one unpaired electron, its 4 nearest Te (at first 2.65 Å away) move about 0.15 Å inwards. At a charge of −1, with two unpaired electrons, its 4 nearest Te (at first 2.65 Å away) move about 0.2 Å inwards.", "These energies put the crystal 22 meV per atom above its competing phases of other formulas, which is within the functional's error, so it is taken as level with them, which narrows the chemical potentials' range or fixes them.", "At a charge of −1 the defect can capture an electron from the conduction-band bottom, which frees 0.76 eV. Its luminescence isn't settled, since its level (−1/−2) turns on whether one of its orbitals moves with a band edge, which is in doubt, so these numbers are only for information. The atoms then move, by 1.9 amu^½ Å in mass-weighted distance, and give 0.05 eV to phonons, so the emission peaks at 0.71 eV. Of that relaxation, 0.03 eV is the correction for the cell's size, mostly for the ions' polarisation beyond it. The motion and its forces are only those within the cell. They relax too little within the cell for the phonons' energy to be told from noise, but by a classical estimate the band is 0.12 eV wide at half its height at 300 K. As it came, that energy is 20 meV, for a Huang–Rhys factor of 2.7, which is only for information. The two states' parabolas cross 2.3 eV up, which is the classical barrier to capture without light. Any error in HSE06's gap passes into these energies.", "At a charge of +1 at least one starting structure didn't settle, or rearranged the whole cell, and is left out. At a charge of −1 or above, the vacancy's holes can bond the anions around it in many ways. So further starting structures brought those anions together, or moved one towards the empty site. The most promising new structures, if any, were also relaxed in r²SCAN+rVV10, and count where it finds them clearly lower. A still lower one isn't ruled out.", "These further numbers aren't settled. By r²SCAN+rVV10's own states, at +1, 0, −1, −2 and −3, (0/−1) lies 0.39 eV inside the valence band. A carrier in a wide orbital is counted from its band edge there, and moves with it from r²SCAN to HSE06. The energy of so spread a hole depends on the cell. At its one k-point, the perfect crystal's highest filled level lies 0.26 eV below the valence-band top.", "With the Fermi level at the conduction-band bottom, Cu on Al's site and a distant vacancy of Cu together cost 1.3 eV less, so there this vacancy may turn into such a pair.", "These numbers aren't settled, and are only for information. With the Fermi level at the valence-band top, the formation energy came out at 2.78 eV at a charge of +1, 1.55 eV or less at 0 and 1.62 eV at −1. A bound isn't a run's energy, but that of the next charge with a weakly bound carrier added. Counted from the valence-band top, the runs put the level (−1/−2) at 0.73 eV.", "With the Fermi level less than 0.32 eV below the conduction-band bottom its energy is below zero, so it would form until it had pushed the Fermi level back.", "The size correction reaches 2.0 eV, so the energy at a charge of −3 is less sure. The depth of the level (−2/−3) is nearly all the valence-band top's move to HSE06's and the size correction, so it may in truth be shallow. Each charge's spin was chosen at a k-point that splits degenerate levels, and in PBEsol unless another came close there, so a higher one may be the true one."], "on_the_method": {"known_error": "This sort of defect wasn't checked systematically, but donors' levels deeper than 0.1 eV were 0.4 eV from measured ones on average, and anion vacancies' 0.6 eV; formation energies were 0.5 eV off for Schottky and Frenkel pairs, nearly all in halides, and a like calculation of neutral oxygen vacancies was 0.8 eV off."}}, "run_times": {"this_property": ["Our DFT code, r²SCAN single point, 2 runs (8 atoms): 7 s (36 k-points) and 14 s (200 k-points) on 4 vCPUs (AMD EPYC).", "Our DFT code, r²SCAN single point with band energies, 2 runs (8 atoms, 36 k-points): 10 s (bands at 14 k-points) and 15 s (bands at 49 k-points) on 4 vCPUs (AMD EPYC).", "Our DFT code, HSE06 single point with band energies (8 atoms, 75 k-points, bands at 3 k-points): 83 s on 16 vCPUs (AMD EPYC).", "Our DFT code, r²SCAN single point with band energies (8 atoms, 75 k-points, bands at 4 k-points): 8 s on 4 vCPUs (AMD EPYC).", "Our DFT code, r²SCAN DFPT Γ-point phonons, permittivity and Born charges with their ground state (8 atoms, 5×5×5 k-mesh, 9×9×9 k-mesh for the density and further k-points of its own for the field's response): 2.0 min on 16 vCPUs (AMD EPYC).", "pydefect, finite-size charge corrections, 27 runs: 2 s each on 4 vCPUs, summing to 54 s.", "Its runs, timed or not, include those on the perfect crystal, and any on an element, but not those behind its hull of competing phases."]}}